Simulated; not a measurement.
{"material": "amorphous La₀.₇Be₀.₃O₀.₈₂N₀.₃₅ on GaSb", "family": "amorphous insulators on silicon, germanium and other cubic channels", "design": {"channel": "GaSb", "host": "La", "guest": "Be", "share": 0.3, "nitrogen": 0.3}, "what": "one periodic stack of amorphous La₀.₇Be₀.₃O₀.₈₂N₀.₃₅ and GaSb(001), with two interfaces", "formula": "Be22Ga48La51N29O67Sb40", "method": "A stack is periodic, with two abrupt interfaces on GaSb(001), and has no native oxide, interlayer, hydrogen or fixed charge. Both of the channel's faces end in Ga. The insulator has just enough extra anions to take the electrons of the faces' cut bonds. The insulator was melted and quenched between the faces by the learned potential PET-MAD, with every mass set to 25 u, under restraints that keep the channel whole, its back bonds free of anions, the anions apart and the film unpolarised. Then r²SCAN relaxed it for up to about eight steps at one k-point, with the channel's inner planes held, and lined up the two sides by the potentials at their atoms. The insulator's edges are medians over 6 cells of the glass alone, which PET-MAD quenched and r²SCAN relaxed. They are from PBE0 with 1/ε∞ of exact exchange, in one snapshot of PET-MAD's zero-point and 300 K vibrations. The channel's edges are HSE06's at r²SCAN's lattice, with the valence edge raised as spin–orbit coupling raises r²SCAN's. The code is our DFT code, but for the channel's lattice and spin–orbit shift and the glass's ε∞, which are VASP's.", "check_against_measurements": {"summary": "This method failed its check, against internal photoemission from one group on 12 channels and photoemission from seven groups on silicon. Between channels, a change in the insulator's conduction edge over the channel's valence edge was 0.68 eV off (root mean square), where 0.5 was allowed and predicting no change gives 0.70. A change of insulator was 0.69 eV off for electrons, against 0.64, and 0.87 for holes, against 0.92. Without silica, both were about twice as far off as predicting no change. Against internal photoemission, the conduction edges of insulators other than silica lay 0.5 eV too low on silicon, on average, and 0.5 eV too high on germanium. Barriers for holes were 0.7 eV too high on average, and Al₂O₃'s and HfO₂'s on silicon 0.9 to 2.3 eV too high. Nine of the alloy channels weren't compared, SiGe among them. The channel's gap, which the barrier for electrons subtracts, is unchecked, as are the density, the permittivity and the bonds.", "properties": {}}, "caveats": ["The potential feels no long-range field, and it sets where the ions near the interface end up, and so the interface's dipole. Melting eight pairs again in r²SCAN moved their mean barriers by up to 0.7 eV, and the standard errors leave that out.", "A stack has a gap if r²SCAN gives it over 0.3 eV at its one k-point. The others are averaged in, and the mean is unsound if they are the majority.", "By our own rule, a cell is partly crystallised if its cations' strongest Bragg peak is over half a perfect crystal's. Glassy ones have 0.15 to 0.4 of it, and some lie between.", "The hybrid's gaps of these glasses can miss those of real films by about 2 eV either way. Silica's is 9.9 eV against a measured 8.9 (Afanas'ev and Stesmans, 2000)."], "this_stack": {"electron_barrier_ev": 1.677, "hole_barrier_ev": 1.22, "r2scan_gap_at_one_k_point_ev": 0.911}, "mean_of_all_stacks": {"electron_barrier_ev": 1.613, "hole_barrier_ev": 1.289, "percent_with_a_gap": 60.0}, "partly_crystallised": false, "strongest_bragg_peak_of_the_cations": 0.134, "mean_atom_of_the_channel_faces": {"bonds_to_insulator_anions": 1.812, "bonds_to_insulator_cations": 0.062, "bonds_along_the_face": 0.0, "share_with_under_four_bonds": 0.25}, "largest_force_left_ev_angstrom": 0.116, "quench_ps": 14.1, "structure_from_learned_potential": {"lattice_angstrom": [[12.272, 0.0, 0.0], [0.0, 12.272, 0.0], [0.0, 0.0, 34.855]], "sites_fractional": [["Ga", 0.0187, 0.0295, 0.4493], ["Ga", 0.22, 0.2112, 0.4441], ["Ga", 0.0097, 0.4947, 0.4376], ["Ga", 0.2712, 0.7832, 0.4441], ["Ga", 0.5117, 0.0358, 0.447], ["Ga", 0.6942, 0.2389, 0.4504], ["Ga", 0.521, 0.5227, 0.4298], ["Ga", 0.7362, 0.7413, 0.4371], ["Sb", 0.1351, 0.3699, 0.3972], ["Sb", 0.3645, 0.1158, 0.3959], ["Sb", 0.1203, 0.8814, 0.4012], ["Sb", 0.3669, 0.6372, 0.3969], ["Sb", 0.6286, 0.3726, 0.3928], ["Sb", 0.8643, 0.1302, 0.4044], ["Sb", 0.6242, 0.8902, 0.3997], ["Sb", 0.8824, 0.6264, 0.3942], ["Ga", 0.9927, 0.2465, 0.355], ["Ga", 0.2462, 0.9941, 0.3516], ["Ga", 0.0072, 0.756, 0.3521], ["Ga", 0.2518, 0.5027, 0.3519], ["Ga", 0.4933, 0.2447, 0.3527], ["Ga", 0.754, 0.0049, 0.3542], ["Ga", 0.5033, 0.7578, 0.3536], ["Ga", 0.7524, 0.4997, 0.3503], ["Sb", 0.125, 0.125, 0.3081], ["Sb", 0.375, 0.375, 0.3081], ["Sb", 0.125, 0.625, 0.3081], ["Sb", 0.375, 0.875, 0.3081], ["Sb", 0.625, 0.125, 0.3081], ["Sb", 0.875, 0.375, 0.3081], ["Sb", 0.625, 0.625, 0.3081], ["Sb", 0.875, 0.875, 0.3081], ["Ga", 0.0, 0.0, 0.2641], ["Ga", 0.25, 0.25, 0.2641], ["Ga", 0.0, 0.5, 0.2641], ["Ga", 0.25, 0.75, 0.2641], ["Ga", 0.5, 0.0, 0.2641], ["Ga", 0.75, 0.25, 0.2641], ["Ga", 0.5, 0.5, 0.2641], ["Ga", 0.75, 0.75, 0.2641], ["Sb", 0.125, 0.375, 0.2201], ["Sb", 0.375, 0.125, 0.2201], ["Sb", 0.125, 0.875, 0.2201], ["Sb", 0.375, 0.625, 0.2201], ["Sb", 0.625, 0.375, 0.2201], ["Sb", 0.875, 0.125, 0.2201], ["Sb", 0.625, 0.875, 0.2201], ["Sb", 0.875, 0.625, 0.2201], ["Ga", 0.0, 0.25, 0.176], ["Ga", 0.25, 0.0, 0.176], ["Ga", 0.0, 0.75, 0.176], ["Ga", 0.25, 0.5, 0.176], ["Ga", 0.5, 0.25, 0.176], ["Ga", 0.75, 0.0, 0.176], ["Ga", 0.5, 0.75, 0.176], ["Ga", 0.75, 0.5, 0.176], ["Sb", 0.125, 0.125, 0.132], ["Sb", 0.375, 0.375, 0.132], ["Sb", 0.125, 0.625, 0.132], ["Sb", 0.375, 0.875, 0.132], ["Sb", 0.625, 0.125, 0.132], ["Sb", 0.875, 0.375, 0.132], ["Sb", 0.625, 0.625, 0.132], ["Sb", 0.875, 0.875, 0.132], ["Ga", 0.0029, 0.9955, 0.0884], ["Ga", 0.2628, 0.2409, 0.0892], ["Ga", 0.9967, 0.5006, 0.0877], ["Ga", 0.2567, 0.7475, 0.087], ["Ga", 0.4989, 0.9984, 0.0873], ["Ga", 0.7539, 0.25, 0.0858], ["Ga", 0.5041, 0.4953, 0.0865], ["Ga", 0.757, 0.745, 0.0877], ["Sb", 0.1338, 0.3666, 0.0493], ["Sb", 0.3845, 0.1253, 0.0399], ["Sb", 0.1279, 0.8729, 0.043], ["Sb", 0.3992, 0.6366, 0.0412], ["Sb", 0.6291, 0.374, 0.0387], ["Sb", 0.886, 0.1192, 0.0422], ["Sb", 0.6255, 0.8652, 0.0458], ["Sb", 0.8847, 0.6308, 0.0397], ["Ga", 0.0509, 0.2174, 0.0028], ["Ga", 0.2475, 0.0048, 0.9985], ["Ga", 0.0502, 0.7223, 0.9928], ["Ga", 0.2305, 0.5319, 0.0183], ["Ga", 0.5471, 0.2043, 0.9944], ["Ga", 0.7363, 0.992, 0.0009], ["Ga", 0.5619, 0.7329, 0.9892], ["Ga", 0.7285, 0.5338, 0.9967], ["N", 0.4817, 0.9812, 0.4978], ["La", 0.1766, 0.6812, 0.6408], ["La", 0.0694, 0.8241, 0.8705], ["N", 0.1142, 0.1306, 0.4714], ["N", 0.5144, 0.802, 0.7506], ["La", 0.0686, 0.225, 0.9046], ["La", 0.4973, 0.1686, 0.6066], ["Be", 0.7911, 0.6028, 0.8627], ["N", 0.6547, 0.6342, 0.965], ["O", 0.0884, 0.4243, 0.8986], ["O", 0.9575, 0.956, 0.4907], ["La", 0.8362, 0.4521, 0.7372], ["O", 0.4916, 0.0046, 0.9264], ["La", 0.9612, 0.7816, 0.5041], ["La", 0.7868, 0.2391, 0.956], ["N", 0.5639, 0.9795, 0.8249], ["Be", 0.5385, 0.0063, 0.6706], ["N", 0.2559, 0.7739, 0.8518], ["Be", 0.4467, 0.8467, 0.4967], ["La", 0.5007, 0.7731, 0.6248], ["O", 0.5123, 0.65, 0.6796], ["Be", 0.4928, 0.5546, 0.5076], ["La", 0.6027, 0.9014, 0.8835], ["N", 0.7577, 0.3216, 0.4902], ["Be", 0.5346, 0.3844, 0.847], ["O", 0.3486, 0.5426, 0.7577], ["O", 0.9034, 0.6348, 0.7262], ["La", 0.2774, 0.725, 0.9445], ["La", 0.3007, 0.4173, 0.8781], ["O", 0.6046, 0.8812, 0.6793], ["La", 0.7726, 0.5078, 0.4738], ["La", 0.0402, 0.1947, 0.6843], ["Be", 0.5429, 0.1039, 0.5164], ["La", 0.6062, 0.3513, 0.5323], ["O", 0.5449, 0.2302, 0.9393], ["Be", 0.3667, 0.7099, 0.867], ["O", 0.4349, 0.9844, 0.6414], ["O", 0.1591, 0.0394, 0.6911], ["O", 0.1799, 0.4571, 0.824], ["Be", 0.3433, 0.2762, 0.5277], ["N", 0.3539, 0.6088, 0.8992], ["La", 0.9138, 0.2183, 0.7836], ["Be", 0.7809, 0.4576, 0.9205], ["O", 0.6832, 0.0751, 0.9016], ["N", 0.2647, 0.9564, 0.7627], ["O", 0.5093, 0.0172, 0.7184], ["O", 0.3275, 0.0548, 0.8382], ["O", 0.9944, 0.3036, 0.9636], ["La", 0.3788, 0.6971, 0.7204], ["N", 0.3751, 0.5964, 0.5217], ["O", 0.6463, 0.8355, 0.5816], ["La", 0.1765, 0.2838, 0.5973], ["N", 0.7778, 0.404, 0.6677], ["La", 0.1485, 0.043, 0.8132], ["La", 0.2812, 0.4638, 0.488], ["La", 0.3813, 0.5194, 0.5855], ["O", 0.0897, 0.8577, 0.6132], ["Be", 0.45, 0.2209, 0.4856], ["La", 0.1272, 0.8812, 0.7301], ["O", 0.2503, 0.8048, 0.6863], ["O", 0.8507, 0.536, 0.8949], ["La", 0.3959, 0.8818, 0.8102], ["O", 0.1356, 0.1091, 0.977], ["La", 0.0112, 0.4902, 0.9513], ["O", 0.6008, 0.4937, 0.8286], ["La", 0.6084, 0.4885, 0.6544], ["N", 0.9069, 0.8271, 0.5651], ["O", 0.1589, 0.6396, 0.5146], ["Be", 0.5925, 0.0979, 0.9337], ["O", 0.7534, 0.8022, 0.7716], ["O", 0.5018, 0.4047, 0.8916], ["La", 0.1875, 0.3534, 0.7653], ["La", 0.6781, 0.9888, 0.7747], ["O", 0.2248, 0.0555, 0.5665], ["O", 0.3404, 0.6939, 0.6102], ["O", 0.3589, 0.2533, 0.7487], ["Be", 0.7211, 0.465, 0.814], ["O", 0.0308, 0.6485, 0.8343], ["N", 0.2802, 0.3768, 0.5474], ["O", 0.5481, 0.773, 0.5005], ["O", 0.477, 0.4577, 0.4757], ["N", 0.5662, 0.1706, 0.4684], ["O", 0.6487, 0.0813, 0.5425], ["N", 0.9676, 0.4702, 0.4869], ["O", 0.8689, 0.0354, 0.625], ["La", 0.688, 0.7147, 0.7111], ["Be", 0.5809, 0.3279, 0.9132], ["O", 0.6264, 0.1846, 0.7686], ["La", 0.8443, 0.0602, 0.8697], ["La", 0.906, 0.564, 0.6496], ["La", 0.6808, 0.229, 0.7014], ["O", 0.5628, 0.6003, 0.6009], ["Be", 0.4325, 0.9138, 0.9501], ["O", 0.8212, 0.4545, 0.9629], ["Be", 0.6271, 0.6745, 0.493], ["La", 0.8647, 0.3146, 0.606], ["N", 0.771, 0.7299, 0.4906], ["O", 0.9101, 0.1214, 0.9295], ["N", 0.3011, 0.9241, 0.9572], ["Be", 0.122, 0.4372, 0.6662], ["La", 0.7294, 0.649, 0.5733], ["O", 0.8733, 0.8795, 0.8862], ["La", 0.3554, 0.3496, 0.676], ["O", 0.8207, 0.9069, 0.9684], ["O", 0.703, 0.3645, 0.9125], ["La", 0.0014, 0.9708, 0.9531], ["O", 0.8042, 0.5664, 0.8198], ["N", 0.7565, 0.3603, 0.7889], ["O", 0.8619, 0.1597, 0.5517], ["O", 0.3237, 0.1941, 0.6432], ["O", 0.0423, 0.8839, 0.7992], ["Be", 0.6708, 0.2682, 0.7999], ["N", 0.4907, 0.7435, 0.8521], ["O", 0.0825, 0.1326, 0.6224], ["N", 0.0782, 0.5585, 0.6833], ["N", 0.1037, 0.0172, 0.8852], ["O", 0.4836, 0.7952, 0.9483], ["Be", 0.0363, 0.6192, 0.7206], ["N", 0.6263, 0.5538, 0.5196], ["O", 0.5992, 0.2736, 0.8365], ["O", 0.6887, 0.2568, 0.582], ["O", 0.1679, 0.34, 0.6977], ["O", 0.9971, 0.4033, 0.7738], ["O", 0.0999, 0.6896, 0.7514], ["O", 0.5388, 0.3653, 0.7033], ["La", 0.4623, 0.1725, 0.812], ["La", 0.2827, 0.0378, 0.5082], ["La", 0.2311, 0.9909, 0.6295], ["O", 0.0304, 0.3657, 0.6399], ["O", 0.6271, 0.6272, 0.4453], ["N", 0.6556, 0.1038, 0.9793], ["O", 0.2558, 0.2412, 0.8954], ["La", 0.9462, 0.2593, 0.5016], ["Be", 0.2804, 0.6886, 0.5147], ["La", 0.9244, 0.7334, 0.7871], ["La", 0.7628, 0.8935, 0.6311], ["N", 0.3122, 0.8153, 0.493], ["N", 0.0253, 0.7674, 0.9409], ["La", 0.8262, 0.7494, 0.9323], ["La", 0.0387, 0.5186, 0.5502], ["N", 0.4589, 0.2072, 0.5351], ["O", 0.2366, 0.4566, 0.6347], ["O", 0.0238, 0.6535, 0.5997], ["La", 0.9842, 0.018, 0.5768], ["La", 0.3315, 0.085, 0.7188], ["La", 0.6738, 0.9013, 0.5205], ["La", 0.2968, 0.0606, 0.9044], ["N", 0.323, 0.248, 0.4813], ["La", 0.2053, 0.6351, 0.8062], ["O", 0.02, 0.3292, 0.557], ["La", 0.6221, 0.6894, 0.8062], ["La", 0.5439, 0.5963, 0.9005], ["O", 0.4813, 0.3669, 0.6212], ["O", 0.8688, 0.2185, 0.7172], ["O", 0.6509, 0.5615, 0.7477], ["O", 0.104, 0.1807, 0.7672], ["La", 0.5037, 0.4344, 0.7656], ["Be", 0.0026, 0.7804, 0.5932], ["La", 0.9848, 0.455, 0.841], ["N", 0.1512, 0.6052, 0.9819], ["N", 0.7593, 0.6944, 0.6454], ["Be", 0.5318, 0.8933, 0.7185], ["O", 0.6128, 0.1063, 0.6563], ["O", 0.8552, 0.4949, 0.5811], ["O", 0.8287, 0.0601, 0.8034], ["Be", 0.7371, 0.1579, 0.5583], ["O", 0.9616, 0.2481, 0.8501], ["O", 0.416, 0.3652, 0.8233], ["O", 0.7168, 0.6985, 0.8736]]}, "structure_after_r2scan": {"lattice_angstrom": [[12.272, 0.0, 0.0], [0.0, 12.272, 0.0], [0.0, 0.0, 34.855]], "sites_fractional": [["Ga", 0.0114, 0.0298, 0.4483], ["Ga", 0.2098, 0.2148, 0.4428], ["Ga", 0.9994, 0.4939, 0.4365], ["Ga", 0.2603, 0.7872, 0.4433], ["Ga", 0.4996, 0.0356, 0.4472], ["Ga", 0.6769, 0.2458, 0.4521], ["Ga", 0.5121, 0.5246, 0.4295], ["Ga", 0.7291, 0.742, 0.4386], ["Sb", 0.1293, 0.373, 0.3956], ["Sb", 0.3573, 0.1175, 0.3958], ["Sb", 0.1141, 0.885, 0.3995], ["Sb", 0.3621, 0.6412, 0.3963], ["Sb", 0.6186, 0.3739, 0.3925], ["Sb", 0.8579, 0.131, 0.4044], ["Sb", 0.6202, 0.893, 0.4005], ["Sb", 0.8746, 0.6295, 0.3944], ["Ga", 0.9893, 0.2452, 0.3551], ["Ga", 0.245, 0.9933, 0.3509], ["Ga", 0.0045, 0.7539, 0.3519], ["Ga", 0.2511, 0.5033, 0.3517], ["Ga", 0.4894, 0.2415, 0.3524], ["Ga", 0.7525, 0.0039, 0.3542], ["Ga", 0.5028, 0.7584, 0.3539], ["Ga", 0.7496, 0.4974, 0.3509], ["Sb", 0.125, 0.125, 0.3081], ["Sb", 0.375, 0.375, 0.3081], ["Sb", 0.125, 0.625, 0.3081], ["Sb", 0.375, 0.875, 0.3081], ["Sb", 0.625, 0.125, 0.3081], ["Sb", 0.875, 0.375, 0.3081], ["Sb", 0.625, 0.625, 0.3081], ["Sb", 0.875, 0.875, 0.3081], ["Ga", 0.0, 0.0, 0.2641], ["Ga", 0.25, 0.25, 0.2641], ["Ga", 0.0, 0.5, 0.2641], ["Ga", 0.25, 0.75, 0.2641], ["Ga", 0.5, 0.0, 0.2641], ["Ga", 0.75, 0.25, 0.2641], ["Ga", 0.5, 0.5, 0.2641], ["Ga", 0.75, 0.75, 0.2641], ["Sb", 0.125, 0.375, 0.2201], ["Sb", 0.375, 0.125, 0.2201], ["Sb", 0.125, 0.875, 0.2201], ["Sb", 0.375, 0.625, 0.2201], ["Sb", 0.625, 0.375, 0.2201], ["Sb", 0.875, 0.125, 0.2201], ["Sb", 0.625, 0.875, 0.2201], ["Sb", 0.875, 0.625, 0.2201], ["Ga", 0.0, 0.25, 0.176], ["Ga", 0.25, 0.0, 0.176], ["Ga", 0.0, 0.75, 0.176], ["Ga", 0.25, 0.5, 0.176], ["Ga", 0.5, 0.25, 0.176], ["Ga", 0.75, 0.0, 0.176], ["Ga", 0.5, 0.75, 0.176], ["Ga", 0.75, 0.5, 0.176], ["Sb", 0.125, 0.125, 0.132], ["Sb", 0.375, 0.375, 0.132], ["Sb", 0.125, 0.625, 0.132], ["Sb", 0.375, 0.875, 0.132], ["Sb", 0.625, 0.125, 0.132], ["Sb", 0.875, 0.375, 0.132], ["Sb", 0.625, 0.625, 0.132], ["Sb", 0.875, 0.875, 0.132], ["Ga", 0.001, 0.9965, 0.0886], ["Ga", 0.2616, 0.2426, 0.0891], ["Ga", 0.9956, 0.5007, 0.0873], ["Ga", 0.2548, 0.7493, 0.0872], ["Ga", 0.4969, 0.9992, 0.0868], ["Ga", 0.751, 0.2531, 0.0858], ["Ga", 0.5022, 0.496, 0.0868], ["Ga", 0.754, 0.7479, 0.0877], ["Sb", 0.1307, 0.3654, 0.0488], ["Sb", 0.378, 0.1242, 0.0395], ["Sb", 0.1242, 0.8722, 0.0439], ["Sb", 0.3948, 0.6358, 0.0419], ["Sb", 0.6231, 0.3741, 0.0389], ["Sb", 0.8785, 0.1185, 0.0438], ["Sb", 0.6203, 0.8649, 0.0455], ["Sb", 0.8789, 0.6303, 0.0405], ["Ga", 0.0385, 0.2182, 0.0037], ["Ga", 0.2372, 0.0058, 0.9986], ["Ga", 0.0396, 0.7256, 0.9939], ["Ga", 0.2229, 0.5353, 0.0185], ["Ga", 0.5393, 0.2048, 0.9951], ["Ga", 0.7319, 0.9953, 0.002], ["Ga", 0.5483, 0.7315, 0.9896], ["Ga", 0.7205, 0.5353, 0.9976], ["N", 0.4675, 0.9816, 0.4978], ["La", 0.1593, 0.6911, 0.6374], ["La", 0.055, 0.8286, 0.8694], ["N", 0.1037, 0.1344, 0.47], ["N", 0.486, 0.7974, 0.7511], ["La", 0.0551, 0.2285, 0.9048], ["La", 0.4828, 0.1676, 0.6061], ["Be", 0.7736, 0.6099, 0.8626], ["N", 0.6447, 0.635, 0.9659], ["O", 0.0711, 0.4274, 0.8985], ["O", 0.9563, 0.9564, 0.4906], ["La", 0.8171, 0.4597, 0.7369], ["O", 0.4831, 0.0056, 0.9272], ["La", 0.9483, 0.7853, 0.5088], ["La", 0.7703, 0.2402, 0.9537], ["N", 0.5503, 0.9794, 0.8232], ["Be", 0.518, 0.0048, 0.6707], ["N", 0.2393, 0.7771, 0.8526], ["Be", 0.4327, 0.8474, 0.496], ["La", 0.4853, 0.778, 0.6245], ["O", 0.4935, 0.6465, 0.6785], ["Be", 0.4772, 0.556, 0.5054], ["La", 0.5905, 0.9026, 0.8817], ["N", 0.7416, 0.3235, 0.4925], ["Be", 0.518, 0.3895, 0.8466], ["O", 0.3262, 0.5351, 0.7541], ["O", 0.8883, 0.6403, 0.7254], ["La", 0.2583, 0.7292, 0.9417], ["La", 0.2852, 0.4202, 0.8778], ["O", 0.5812, 0.8826, 0.6812], ["La", 0.761, 0.5066, 0.4748], ["La", 0.0237, 0.2007, 0.6843], ["Be", 0.5267, 0.1051, 0.5171], ["La", 0.5861, 0.358, 0.5342], ["O", 0.5409, 0.2339, 0.9402], ["Be", 0.3512, 0.713, 0.8663], ["O", 0.4213, 0.9823, 0.6383], ["O", 0.1407, 0.045, 0.6908], ["O", 0.1636, 0.4637, 0.8239], ["Be", 0.3284, 0.279, 0.5266], ["N", 0.3381, 0.6108, 0.8984], ["La", 0.8985, 0.226, 0.7827], ["Be", 0.7674, 0.4658, 0.9211], ["O", 0.6737, 0.0782, 0.902], ["N", 0.2423, 0.9649, 0.7634], ["O", 0.4799, 0.0159, 0.7187], ["O", 0.3117, 0.0622, 0.8377], ["O", 0.9835, 0.3058, 0.965], ["La", 0.3557, 0.6929, 0.7175], ["N", 0.3595, 0.5983, 0.5189], ["O", 0.626, 0.838, 0.5801], ["La", 0.1629, 0.2884, 0.5962], ["N", 0.7635, 0.4087, 0.6674], ["La", 0.1301, 0.0532, 0.8125], ["La", 0.2657, 0.4644, 0.4862], ["La", 0.3664, 0.5272, 0.5834], ["O", 0.0708, 0.864, 0.613], ["Be", 0.4365, 0.2222, 0.4855], ["La", 0.1103, 0.8872, 0.7292], ["O", 0.2326, 0.8126, 0.6839], ["O", 0.833, 0.546, 0.8953], ["La", 0.3785, 0.8867, 0.8092], ["O", 0.1233, 0.109, 0.9791], ["La", 0.001, 0.4926, 0.9523], ["O", 0.5842, 0.4982, 0.8285], ["La", 0.5934, 0.4888, 0.6525], ["N", 0.8826, 0.843, 0.5673], ["O", 0.1431, 0.6421, 0.5135], ["Be", 0.5835, 0.0963, 0.9341], ["O", 0.7357, 0.809, 0.7703], ["O", 0.486, 0.4073, 0.8918], ["La", 0.1723, 0.3672, 0.7627], ["La", 0.6615, 0.9962, 0.7725], ["O", 0.2015, 0.0596, 0.5664], ["O", 0.3248, 0.7018, 0.6082], ["O", 0.3445, 0.2637, 0.7507], ["Be", 0.7044, 0.4712, 0.8137], ["O", 0.0151, 0.6542, 0.8332], ["N", 0.2661, 0.3805, 0.5464], ["O", 0.5345, 0.7741, 0.4987], ["O", 0.4641, 0.4581, 0.4745], ["N", 0.5533, 0.1698, 0.4693], ["O", 0.6289, 0.082, 0.5447], ["N", 0.958, 0.4608, 0.4852], ["O", 0.8554, 0.0421, 0.628], ["La", 0.6693, 0.7181, 0.7091], ["Be", 0.5677, 0.3334, 0.9132], ["O", 0.6092, 0.1949, 0.7673], ["La", 0.8333, 0.0618, 0.8683], ["La", 0.8906, 0.5683, 0.6477], ["La", 0.668, 0.2319, 0.6996], ["O", 0.5469, 0.6027, 0.5996], ["Be", 0.4222, 0.9144, 0.9501], ["O", 0.8111, 0.4582, 0.9631], ["Be", 0.6131, 0.6755, 0.4922], ["La", 0.8521, 0.3164, 0.6045], ["N", 0.7586, 0.7286, 0.4927], ["O", 0.8973, 0.1256, 0.9289], ["N", 0.2909, 0.9259, 0.9575], ["Be", 0.1084, 0.4477, 0.6632], ["La", 0.7106, 0.6539, 0.5713], ["O", 0.8601, 0.8815, 0.8864], ["La", 0.3411, 0.3563, 0.6733], ["O", 0.8131, 0.9071, 0.9699], ["O", 0.6882, 0.3743, 0.9125], ["La", 0.991, 0.9735, 0.952], ["O", 0.7867, 0.5736, 0.8198], ["N", 0.7456, 0.365, 0.7903], ["O", 0.843, 0.1599, 0.5516], ["O", 0.3096, 0.194, 0.6434], ["O", 0.0225, 0.8928, 0.7998], ["Be", 0.6565, 0.2735, 0.7996], ["N", 0.4735, 0.7471, 0.8521], ["O", 0.0654, 0.1434, 0.6228], ["N", 0.0643, 0.5693, 0.681], ["N", 0.0918, 0.0211, 0.8865], ["O", 0.4721, 0.7951, 0.9489], ["Be", 0.0202, 0.627, 0.7188], ["N", 0.6084, 0.5555, 0.5189], ["O", 0.5833, 0.2792, 0.8359], ["O", 0.6719, 0.2597, 0.5829], ["O", 0.1531, 0.3483, 0.6946], ["O", 0.9819, 0.4128, 0.7733], ["O", 0.0841, 0.6951, 0.7505], ["O", 0.5222, 0.3677, 0.7016], ["La", 0.446, 0.1798, 0.8108], ["La", 0.2668, 0.0397, 0.5087], ["La", 0.2192, 0.9961, 0.6304], ["O", 0.0168, 0.3809, 0.6364], ["O", 0.6182, 0.6289, 0.4456], ["N", 0.6467, 0.1037, 0.9799], ["O", 0.2435, 0.245, 0.8987], ["La", 0.9322, 0.2549, 0.5007], ["Be", 0.2649, 0.6905, 0.5125], ["La", 0.9071, 0.7382, 0.7857], ["La", 0.7467, 0.9019, 0.6287], ["N", 0.2981, 0.8183, 0.4925], ["N", 0.0143, 0.7686, 0.9419], ["La", 0.813, 0.7513, 0.9322], ["La", 0.0253, 0.5162, 0.5489], ["N", 0.441, 0.2066, 0.5347], ["O", 0.2229, 0.4666, 0.6324], ["O", 0.0035, 0.6635, 0.5948], ["La", 0.9713, 0.0271, 0.5783], ["La", 0.3078, 0.097, 0.7206], ["La", 0.6582, 0.9046, 0.52], ["La", 0.2855, 0.064, 0.9042], ["N", 0.3109, 0.2511, 0.4804], ["La", 0.1889, 0.6407, 0.806], ["O", 0.0052, 0.326, 0.5558], ["La", 0.603, 0.6949, 0.8046], ["La", 0.5288, 0.6003, 0.9001], ["O", 0.4643, 0.3685, 0.6183], ["O", 0.8529, 0.2149, 0.7166], ["O", 0.6375, 0.5626, 0.7471], ["O", 0.0903, 0.1902, 0.764], ["La", 0.4856, 0.4342, 0.7642], ["Be", 0.9811, 0.7906, 0.5935], ["La", 0.9695, 0.4613, 0.8401], ["N", 0.1412, 0.6087, 0.9832], ["N", 0.7438, 0.7015, 0.6451], ["Be", 0.5044, 0.8923, 0.7196], ["O", 0.5944, 0.1043, 0.6575], ["O", 0.8373, 0.4961, 0.5786], ["O", 0.8083, 0.0688, 0.8026], ["Be", 0.7184, 0.1614, 0.5584], ["O", 0.9556, 0.2434, 0.8485], ["O", 0.3996, 0.3705, 0.8239], ["O", 0.6987, 0.7056, 0.8735]]}, "definitions": "The barrier for holes is the channel's valence edge less the insulator's, and that for electrons is the insulator's conduction edge less the channel's. By our own rule, the glass's valence edge passes over one filled level for every 20 anions, which in oxides usually puts it 0.2 to 0.7 eV under the highest, and with nitrogen can put it further. Its conduction edge passes over up to as many empty levels that are spread over fewer than ten atoms.", "run_times": ["r²SCAN and HSE06 on the channel's crystal in our DFT code (8 atoms): 64 s on 16 vCPUs (AMD EPYC).", "melt, quench and vibrations of the glass with PET-MAD, 6 runs (102 atoms): 1,011 to 2,398 s each on 4 vCPUs (AMD EPYC, Intel Xeon).", "r²SCAN relaxation of the glass in our DFT code, 6 runs (102 atoms): 305 to 897 s each on 16 vCPUs (Intel Xeon).", "levels of the glass in our DFT code, once with HSE06 and twice with dielectric-dependent PBE0, 6 runs (102 atoms): 375 to 579 s each on 16 vCPUs (Intel Xeon).", "melt and quench of the insulator on the channel with PET-MAD, 10 runs (257 atoms): 570 to 1,571 s each on 16 vCPUs (AMD EPYC).", "r²SCAN relaxation of the stack in our DFT code, 10 runs (257 atoms): 537 to 1,566 s each on 16 vCPUs (AMD EPYC, Intel Xeon)."]}